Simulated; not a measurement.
{"formula": "FrBi2Cl7", "space_group": "Cmmm", "property": "orbital make-up of the electronic states", "method": {"name": "r²SCAN+rVV10, with Löwdin's projections of the states", "program": "our DFT code", "known_error": "In our tests on 61 crystals, our DFT code and VASP agreed within 0.05 eV on a centre and 1 point on a share nine times in ten, but another choice of orbitals often changes a share by 10 to 60% of itself, and typically moves a centre by 0.1 eV, or by 0.3 for an early metal's d and 0.7 for a metal's p."}, "notes": ["Our DFT code projects the states on free atoms' orbitals, made orthogonal by Löwdin's method, and our own script averages over energy, so counts and shares are approximate.", "A shell's centre is the mean energy of the middle 80% of its filled states, over all its element's atoms, and its marks are the means around their 10% and 90% points. Its count includes its share of the bonds, so a formally empty shell has one too.", "Energies are from the valence-band top, and states are counted down to −17 eV. A shell may have gaps between its marks, so its centre is a mean and needn't be a level. Weight in a distant band can pull a mark far out, and the centre too.", "The shares of the highest filled and the lowest empty state are means over any states that are degenerate with them. Those within 0.3 eV can differ, since a flatter band nearby can outweigh that state.", "The rest of the states lies in shells that aren't named, such as most elements' outer s, or in no orbital, as between the atoms. Most metals' empty p shells aren't projected on, so their neighbours' counts and shares take in part of that weight.", "These states are calculated without spin–orbit coupling, which would split Bi 6p.", "The remaining notes are on the crystal's structure and ground state.", "Nearly all the compounds of Fr from which the hull is built are copies of like elements' compounds, so a missing competing phase is likelier than usual.", "Without spin–orbit coupling, the gap in r²SCAN+rVV10 of a compound of Pb, Bi or Po can be far wider than the real one, as it is in PbTe and Bi₂Te₃.", "With spin–orbit coupling a gap in r²SCAN+rVV10 is usually too narrow, so it needn't be nearer the real one than the gap without."], "structure": {"cell": {"a": 8.625, "b": 13.875, "c": 5.406}, "sites": [["Fr", "2a", 0, 0, 0], ["Bi", "4j", 0, 0.3003, 0.5], ["Cl", "2c", 0.5, 0, 0.5], ["Cl", "4i", 0, 0.2856, 0], ["Cl", "8q", 0.188, 0.138, 0.5]], "relaxed_in": "r²SCAN+rVV10", "starting_structure": "a guess, made by putting other elements into another crystal's structure, with its cell estimated from like compounds, by learned potentials and a fit to DFT's volumes"}, "values": {"filled_shells": {"Bi 6s": {"electrons_per_atom": 2.0, "centre_eV": -9.26, "lower_mark_eV": -13.1, "upper_mark_eV": -2.3}, "Bi 6p": {"electrons_per_atom": 1.8, "centre_eV": null, "lower_mark_eV": null, "upper_mark_eV": -2.3}, "Cl 3p": {"electrons_per_atom": 5.5, "centre_eV": -1.89, "lower_mark_eV": -3.9, "upper_mark_eV": -0.8}}, "shares_within_0.3_eV_of_the_valence_band_top_percent": {"Cl 3p": 85, "Bi 6s": 12, "Bi 6p": 1, "the rest": 1}, "shares_within_0.3_eV_of_the_conduction_band_bottom_percent": {"Bi 6p": 79, "Cl 3p": 6, "the rest": 15}, "shares_of_the_highest_filled_state_percent": {"Cl 3p": 84, "Bi 6s": 15}, "shares_of_the_lowest_empty_state_percent": {"Bi 6p": 84, "Cl 3p": 1, "the rest": 15}}, "ground_state": {"method": "r²SCAN+rVV10", "program": "our DFT code", "energy_above_hull_meV_per_atom": 35, "magnetic_order": "none"}, "notes_on_the_results": {"notes": ["Part of Bi 6p lies far down, among the s bands, which pull its lower mark down to −14.4 eV, and can pull its centre too, which comes out at −5.09 eV, so neither is given as a value."]}, "run_times": {"this_property": ["Our DFT code, r²SCAN+rVV10 single point with density of states (10 atoms, 80 k-points, 640-point k-mesh for the density of states): 38 s on 16 vCPUs (Intel Xeon)."]}}